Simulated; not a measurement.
{"formula": "C14H26Mo2N3NaO17", "space_group": "P1", "property": "relaxed structure and formation energy", "method": {"name": "r²SCAN+U+rVV10 (U = 2.7 eV on Mo)", "program": "our DFT code", "known_error": "On molecular and organic crystals with hydrogen in our tests, none with a Hubbard U, it put 14 formation energies 0.1 eV per atom below their measured enthalpies, and made volumes 5% too small, on average. Its competing phases and elements may have used any of our builds. Put on one zero, their energies agreed within 0.13 meV per atom in nine of ten, but about one magnetic run in fifty ended in another state."}, "notes": ["The hull is built from a list of measured and predicted phases of these elements, in the same method. Most of those were relaxed by a learned potential and then loosely by DFT, which in a few left the potential's cell as it was.", "The energies of the metals with a U, and of O₂, F₂ and Cl₂, each have a shift that is fitted to measured formation enthalpies.", "The formation energy leaves out zero-point energy, which matters with so much hydrogen.", "An organic compound can lie far above the hull and still keep, since its bonds change only over high barriers.", "The groups are judged by their atoms' distances, and leave out bonds to metals.", "A label such as Mo1 counts that element's sites, in the structure's order.", "Our list of phases has no other structure of this formula, so none was compared.", "In r²SCAN+U, our DFT code puts Mo₂O₃, of which our lists have no measured sample, 0.2 eV per Mo below a mixture of Mo and MoO₂, with the metal at its fitted energy. VASP, whose U acts on other orbitals, puts it 0.1 eV above. So the energy of a reaction in which trivalent Mo changes its valence is unsure by a few tenths of an eV per Mo, which can bear on the energy above the hull.", "r²SCAN+U+rVV10 can choose the wrong magnetic order, or give one to a crystal that really has none."], "caution": "Some of these results are doubtful; see the notes after them.", "structure": {"cell": {"a": 7.416, "b": 7.636, "c": 10.782, "alpha": 71.83, "beta": 75.94, "gamma": 83.44}, "sites": [["Na", "1a", -0.0007, -0.0076, -0.0061], ["Mo", "1a", 0.7781, 0.5606, 0.2988], ["Mo", "1a", 0.8659, 0.6212, 0.4974], ["C", "1a", 0.3604, 0.5538, 0.2917], ["C", "1a", 0.3701, 0.9873, 0.1167], ["C", "1a", 0.4186, 0.3523, 0.3298], ["C", "1a", 0.4736, 0.283, 0.5516], ["C", "1a", 0.4871, 0.8615, 0.2073], ["C", "1a", 0.4959, 0.5402, 0.715], ["C", "1a", 0.5552, 0.6432, 0.0681], ["C", "1a", 0.5665, 0.7237, 0.7057], ["C", "1a", 0.5909, 0.2527, 0.6544], ["C", "1a", 0.6733, 0.1456, 0.3872], ["C", "1a", 0.713, 0.7557, 0.9712], ["C", "1a", 0.7517, 0.3472, 0.789], ["C", "1a", 0.7969, 0.1899, 0.2476], ["C", "1a", 0.9602, 0.3618, 0.7468], ["O", "1a", 0.021, 0.7917, 0.423], ["O", "1a", 0.0271, 0.4707, 0.6311], ["O", "1a", 0.0573, 0.2754, 0.8266], ["O", "1a", 0.0783, 0.0647, 0.5397], ["O", "1a", 0.1014, 0.8749, 0.7959], ["O", "1a", 0.1678, 0.4037, 0.0008], ["O", "1a", 0.2692, 0.9383, 0.0612], ["O", "1a", 0.3886, 0.16, 0.1095], ["O", "1a", 0.4683, 0.8281, 0.7641], ["O", "1a", 0.6423, 0.68, 0.4285], ["O", "1a", 0.7203, 0.9208, 0.9542], ["O", "1a", 0.7314, 0.7614, 0.6345], ["O", "1a", 0.8378, 0.6588, 0.9083], ["O", "1a", 0.8459, 0.0746, 0.1877], ["O", "1a", 0.846, 0.3601, 0.1977], ["O", "1a", 0.9113, 0.7071, 0.1647], ["O", "1a", 0.927, 0.4143, 0.4236], ["N", "1a", 0.5208, 0.6666, 0.2048], ["N", "1a", 0.5677, 0.3142, 0.4075], ["N", "1a", 0.6538, 0.4174, 0.6771], ["H", "1a", 0.0228, 0.1843, 0.4978], ["H", "1a", 0.0506, 0.404, 0.0667], ["H", "1a", 0.0554, 0.9781, 0.4959], ["H", "1a", 0.0898, 0.9534, 0.7064], ["H", "1a", 0.1311, 0.3713, 0.9296], ["H", "1a", 0.2348, 0.8397, 0.7901], ["H", "1a", 0.2453, 0.5796, 0.2402], ["H", "1a", 0.2945, 0.2496, 0.0619], ["H", "1a", 0.2993, 0.269, 0.3889], ["H", "1a", 0.3135, 0.6008, 0.3803], ["H", "1a", 0.3698, 0.3949, 0.5572], ["H", "1a", 0.3949, 0.1577, 0.5817], ["H", "1a", 0.4027, 0.5691, 0.6461], ["H", "1a", 0.4148, 0.4794, 0.816], ["H", "1a", 0.4166, 0.8579, 0.3095], ["H", "1a", 0.4298, 0.6867, 0.0282], ["H", "1a", 0.4708, 0.3058, 0.2414], ["H", "1a", 0.5045, 0.1744, 0.7494], ["H", "1a", 0.5806, 0.0353, 0.4025], ["H", "1a", 0.5885, 0.4982, 0.0769], ["H", "1a", 0.6188, 0.9257, 0.1867], ["H", "1a", 0.7142, 0.1638, 0.6354], ["H", "1a", 0.7086, 0.4301, 0.8583], ["H", "1a", 0.7172, 0.2053, 0.8457], ["H", "1a", 0.7617, 0.0935, 0.4594], ["H", "1a", 0.9484, 0.7407, 0.8531]], "relaxed_in": "r²SCAN+U+rVV10 (U = 2.7 eV on Mo)", "before_relaxation": {"source": "a measured one from the Crystallography Open Database", "space_group": "P1", "cell": {"a": 7.529, "b": 7.752, "c": 10.903, "alpha": 71.99, "beta": 76.26, "gamma": 83.43}, "sites": [["Na", "1a", 0, 0, 0], ["Mo", "1a", 0.7748, 0.5588, 0.3027], ["Mo", "1a", 0.8602, 0.6125, 0.4994], ["C", "1a", 0.3649, 0.5588, 0.2881], ["C", "1a", 0.365, 0.9805, 0.1244], ["C", "1a", 0.4202, 0.3599, 0.3275], ["C", "1a", 0.4716, 0.2898, 0.5485], ["C", "1a", 0.4908, 0.8615, 0.2065], ["C", "1a", 0.4987, 0.5402, 0.7139], ["C", "1a", 0.5612, 0.6477, 0.0681], ["C", "1a", 0.5696, 0.7199, 0.7057], ["C", "1a", 0.586, 0.2561, 0.6523], ["C", "1a", 0.6694, 0.1543, 0.3868], ["C", "1a", 0.7158, 0.7581, 0.9753], ["C", "1a", 0.749, 0.3448, 0.7865], ["C", "1a", 0.7931, 0.1961, 0.2489], ["C", "1a", 0.9513, 0.3588, 0.7482], ["O", "1a", 0.0135, 0.7751, 0.4253], ["O", "1a", 0.02, 0.4636, 0.6316], ["O", "1a", 0.0466, 0.2772, 0.8272], ["O", "1a", 0.0783, 0.0608, 0.5428], ["O", "1a", 0.1066, 0.8702, 0.8022], ["O", "1a", 0.1675, 0.396, 0.0059], ["O", "1a", 0.2662, 0.9321, 0.0709], ["O", "1a", 0.3768, 0.1494, 0.1209], ["O", "1a", 0.475, 0.8208, 0.7631], ["O", "1a", 0.6419, 0.6789, 0.4285], ["O", "1a", 0.7262, 0.9178, 0.9586], ["O", "1a", 0.7312, 0.7542, 0.6354], ["O", "1a", 0.8365, 0.6596, 0.913], ["O", "1a", 0.8421, 0.0817, 0.1915], ["O", "1a", 0.8419, 0.3643, 0.1994], ["O", "1a", 0.9079, 0.7055, 0.1739], ["O", "1a", 0.9242, 0.4128, 0.4224], ["N", "1a", 0.5245, 0.6687, 0.2045], ["N", "1a", 0.5669, 0.3207, 0.4056], ["N", "1a", 0.652, 0.4175, 0.6752], ["H", "1a", 0.0478, 0.1689, 0.5029], ["H", "1a", 0.0582, 0.4302, 0.0342], ["H", "1a", 0.0699, 0.976, 0.5106], ["H", "1a", 0.0995, 0.9577, 0.7334], ["H", "1a", 0.1203, 0.382, 0.9463], ["H", "1a", 0.2184, 0.8622, 0.807], ["H", "1a", 0.2684, 0.5787, 0.2394], ["H", "1a", 0.3086, 0.2153, 0.0755], ["H", "1a", 0.3141, 0.2912, 0.3799], ["H", "1a", 0.3175, 0.5976, 0.3667], ["H", "1a", 0.3902, 0.3948, 0.5542], ["H", "1a", 0.3953, 0.1866, 0.5732], ["H", "1a", 0.4136, 0.5611, 0.656], ["H", "1a", 0.4338, 0.484, 0.8035], ["H", "1a", 0.4422, 0.861, 0.2974], ["H", "1a", 0.4513, 0.6842, 0.033], ["H", "1a", 0.4642, 0.3207, 0.2488], ["H", "1a", 0.5147, 0.1858, 0.7357], ["H", "1a", 0.5846, 0.0629, 0.3971], ["H", "1a", 0.5898, 0.5207, 0.0734], ["H", "1a", 0.6081, 0.9176, 0.1786], ["H", "1a", 0.6927, 0.1806, 0.6285], ["H", "1a", 0.7008, 0.4095, 0.8514], ["H", "1a", 0.7215, 0.2181, 0.8284], ["H", "1a", 0.743, 0.1068, 0.4529], ["H", "1a", 0.9216, 0.7223, 0.8657]]}}, "values": {"formation_energy_eV_per_atom": -0.765, "energy_above_hull_meV_per_atom": 161, "band_gap_eV": 3.13, "gap_is_direct": true, "least_direct_gap_eV": 3.13, "density_g_per_cm3": 2.14, "volume_Å3_per_atom": 8.93, "magnetic_order": "ferrimagnetic", "kind_of_order_is_decided_in_this_method": true, "net_moment_μB_per_formula_unit": 0.0, "covalent_groups_of_non_metals_per_formula_unit": {"C14H20N3O10": 1, "H2O": 3}, "dimensions_of_bonding": 3, "is_polar": true, "nearest_neighbours_Å": {"O–H": 0.97, "C–H": 1.09, "C–O": 1.22, "C–N": 1.47, "Mo–O": 1.69, "Na–O": 2.24}, "neighbours": {"Na": "6 O at 2.24 to 2.49 Å [NaO₆ octahedron, uneven bonds, angles 74 to 104°]", "Mo1": "4 O (1 at 1.69 and 3 at 1.92 to 2.09 Å), 2 N at 2.32 and 2.40 Å and 1 Mo at 2.57 Å [MoO₄N₂ octahedron, uneven bonds, angles 71 to 113°]", "Mo2": "5 O (1 at 1.70 and 4 at 1.93 to 2.09 Å), 1 N at 2.42 Å and 1 Mo at 2.57 Å [MoO₅N octahedron, uneven bonds, angles 71 to 113°]", "C1, C3, C4, C5, C6, C7, C9, C10 and C12": "2 H at 1.09 to 1.10 Å (106 to 110° apart), 1 N at 1.47 to 1.50 Å and 1 C at 1.50 to 1.52 Å (N–C–C 110 to 119°)", "C2, C8, C11, C13 and C14": "2 O at 1.22 to 1.32 Å (123 to 125° apart) and 1 C at 1.51 to 1.52 Å", "O1": "1 Mo at 1.70 Å", "O2, O12 and O15": "1 C at 1.28 to 1.30 Å and 1 Mo at 2.08 to 2.09 Å (C–O–Mo 122 to 125°)", "O3, O7, O11 and O14": "1 C at 1.22 to 1.24 Å and 1 Na at 2.24 to 2.37 Å", "O4 and O6": "2 H at 0.97 to 0.98 Å (104 to 107° apart)", "O5": "2 H at 0.98 and 0.99 Å (107° apart) and 1 Na at 2.49 Å", "O8 and O13": "1 H at 1.03 Å and 1 C at 1.31 to 1.32 Å", "O9": "1 C at 1.23 Å", "O10": "2 Mo at 1.92 and 1.93 Å (84° apart)", "O16": "1 Mo at 1.69 Å and 1 Na at 2.41 Å", "O17": "1 H at 1.83 Å (bonded to another atom) and 2 Mo at 1.94 and 1.95 Å (Mo–O–Mo 83°)", "N1, N2 and N3": "3 C at 1.47 to 1.50 Å and 1 Mo at 2.32 to 2.42 Å", "H1, H2, H3 and H4": "1 O at 0.97 to 0.98 Å, facing 1 O at 1.75 to 1.89 Å (O–H···O 169 to 177°)", "H5, H6 and H8": "1 O at 0.98 to 1.03 Å, facing 1 O at 1.51 to 1.72 Å (O–H···O 168 to 170°)", "H7, H9, H10, H11, H12, H13, H14, H15, H16, H17, H18, H19, H20, H21, H22, H23, H24 and H25": "1 C at 1.09 to 1.10 Å", "H26": "1 O at 1.03 Å, facing 1 O at 1.50 Å (O–H···O 169°)"}, "lowest_mixture_of_other_formulas": [{"formula": "(NH4)2CO3·H2O", "space_group": "Pnma", "share_of_atoms": 0.405, "formation_energy_eV_per_atom": -0.868, "structure_is_from": "OQMD"}, {"formula": "Na2CO3·10H2O", "space_group": "Cc", "share_of_atoms": 0.286, "formation_energy_eV_per_atom": -1.232, "structure_is_from": "the Materials Project"}, {"formula": "C", "share_of_atoms": 0.191}, {"formula": "MoO2", "space_group": "P4_2/mnm", "share_of_atoms": 0.095, "formation_energy_eV_per_atom": -2.067, "structure_is_from": "the Materials Project"}, {"formula": "H2O", "space_group": "R-3", "share_of_atoms": 0.024, "formation_energy_eV_per_atom": -1.085, "structure_is_from": "the Materials Project"}], "energy_above_that_mixture_meV_per_atom": 161}, "measured": ["Measured at an unlisted temperature: a = 7.529 Å, b = 7.752 Å, c = 10.903 Å, α = 71.99°, β = 76.26° and γ = 83.43° (Li and Xu, CrystEngComm, 2012; COD 7208406). The relaxed volume is 4.3% smaller. In the measured cell, the relaxed fractional coordinates put every atom but H within 0.14 Å of its measured place, and every H within 0.37 Å. A measured place of H is often rough, above all where it was found with X-rays, which hardly see H and put it too near the atom that it is bonded to."], "notes_on_the_results": {"notes": ["DFT reaches this structure both by itself and after a learned potential has taken the relaxation's first steps. No distortion of lower symmetry was looked for, except any that an order of spins or orbitals brings, so the crystal may be unstable against one.", "Through its 6 O, Na shares a corner with 1 Mo. Through its 4 O and 2 N, Mo1 shares an edge with 1 Mo, and a corner with 1 Na. Through its 5 O and 1 N, Mo2 shares an edge with 1 Mo. That count leaves out C.", "The formation energy is relative to bcc Na, Mo's fitted energy, graphite, O₂'s fitted energy, N₂ molecules and H₂ molecules.", "Occupations of the d shells' natural orbitals, out of 1 for each spin, with U = 2.7 eV on Mo: Mo1, majority 0.78, 0.42, 0.38, 0.37, 0.33 and minority 0.46, 0.40, 0.36, 0.35, 0.32; Mo2, majority 0.76, 0.41, 0.38, 0.37, 0.33 and minority 0.44, 0.40, 0.36, 0.35, 0.32.", "The band gap is direct, at the zone-boundary point k = (0, 0.5, 0.5). Both edges of the gap belong to the spin of the negative moments. The conduction bands are as low at the zone-boundary point k = (0, 0.5, 0), to within 0.01 eV. Here k is in the reciprocal axes of the conventional cell.", "A U works against bonds between atoms of Mo or W, and favours moments in their place. In our tests on real crystals that kept such bonds, the U raised the energies above the hull of four oxides of the type A₂Mo₃O₈ by 90 to 125 meV per atom, but those of two other oxides by under 40. There are such bonds in this crystal, whose energy above the hull may therefore be much too high, unless the competing phases have them too.", "Where a spin is spread over several atoms, as here, the gap in r²SCAN+U+rVV10 was mostly from a tenth to nearly all of HSE06's in our tests."]}, "run_times": {"relaxation_and_ground_state": ["The learned potential PET-MAD, first guess at the structure, which DFT may not use (63 atoms): 67 s on 4 vCPUs (AMD EPYC).", "Our DFT code, r²SCAN+U+rVV10 single point, 21 runs: from 9 s (63 atoms, 12 k-points, light settings) to 43 s (63 atoms, 18 k-points, spin-polarised) on 16 vCPUs, summing to 8.7 min.", "Our DFT code, r²SCAN+U+rVV10 relaxation, 5 runs (63 atoms): from 39 s (75 k-points, 2 steps) to 1.9 min (18 k-points, spin-polarised, 11 steps) on 16 vCPUs (AMD EPYC), summing to 6.6 min.", "Our DFT code, r²SCAN+U+rVV10 single point with band energies, 2 runs (63 atoms, 75 k-points, spin-polarised): 2.3 min (bands at 54 k-points) and 9.5 min (bands at 109 k-points) on 16 vCPUs.", "Together these used 7.3 vCPU-hours."]}}